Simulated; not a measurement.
{"step": "acac* + H2O* → Hacac* + OH*", "abbreviations": {"Hacac": "acetylacetone (enol), C5H8O2", "acac": "acetylacetonate, C5H7O2"}, "face": "Ru(10-11)", "about": "Part of a network of reactions for the thermal atomic layer deposition of Ru on itself. The slab was cut from the crystal at rev-vdW-DF2's lattice (a = 2.711, c = 4.276 Å), and is 6.5 Å thick, with its lowest 50% of atoms held. In rev-vdW-DF2 its surface energy is 10% above that of the lowest face that was tried, (0001). In rev-vdW-DF2's tests of this slab with Cl, CO and an adatom, a finer k-mesh than the energies' moved an energy of adsorption by up to 0.02 eV (1.0%), a wider cell (where the site was the same) by 0.008 eV (0.4%), and more held layers by 0.09 eV (4.8%), where the percentages are of those energies' mean size.", "method": "Plane-wave PAW DFT in our DFT code. rev-vdW-DF2 made the structures and vibrations, from starts that learned potentials proposed, and r²SCAN+rVV10, optB88-vdW and RPBE are single points on those structures. optB88-vdW is close kin to rev-vdW-DF2, so their agreement shows little, and RPBE has no dispersion, so it binds large fragments too weakly. A star marks what is adsorbed. Each fragment is alone in its cell on a clean face, where a film that grows is crowded and rough. Energies are electronic, with no zero-point energy unless they say so. The slab is Ru56, with its lowest 28 atoms held, in a cell of 0.93 nm² by 25 Å, with a dipole correction. Its k-mesh is 2×2 shifted for structures and 3×3 for energies, which are extrapolated from a Gaussian smearing of 0.2 eV. Each energy had a search for lower electronic states. rev-vdW-DF2's also tested for a magnet, and the other methods have spin only where it found one. Wavenumbers are with the slab held still, so by the reduced mass the stretch of a bond to one of its atoms is too low, by up to about half where that atom is much the lighter. Reactants and products are each at their lowest found, and apart, from runs that aren't among those timed here. Atoms count as bonded within 1.22 times the sum of their covalent radii plus 0.1 Å, and hollows of different stacking aren't told apart.", "search": "The learned potential PET-MAD began 18 scans and 40 guesses with the bonds half made, and refined the lowest, which it also tried at 24 other places. Another learned potential climbed from 32 copies of the lowest tops. DFT tried 2 of the lowest paths, and a lower one may exist. Moves between sites and conformers are taken to be faster than the step. One calculator jumped between all these structures, which is the likely cause of any warning on its trajectory's energy.", "known_errors": ["Against 15 barriers of small molecules on Ru, Rh, Ir and NiAl, derived from measurements (three are those of functionals that match molecular beams, one of them RPBE), the mean absolute error was 0.41 eV (46% of the mean size) in rev-vdW-DF2, 0.50 (55%) in r²SCAN+rVV10, 0.35 (39%) in optB88-vdW and 0.16 (18%) in RPBE. On average rev-vdW-DF2 put the 7 from the gas 0.56 eV (77%) too low, the 5 splittings on the surface 0.29 eV (31%) too low and the 3 recombinations 0.28 eV (22%) too high. In rev-vdW-DF2, 29 differences between them of over 0.2 eV (0.87 on average) were 58% off, and 86% had the right sign. So rev-vdW-DF2 missed our pass mark (0.2 eV and 25%, with differences under 50% off and 85% right in sign). RPBE met it. Trends between faces are barely tested. No measured case had a halogen, a precursor or a large ligand, or was on Mo or a silicide.", "A random 162 steps were searched again on PET-MAD alone, about three times as hard and from another seed. In rev-vdW-DF2 its top was over 0.1 eV lower (about 14% of a typical barrier) in 24, and that much higher in 11. Only 10 of the lower ones were converged saddles that lead to the products, and those were at most 0.5 eV lower.", "As a test of the program alone, VASP made r²SCAN+rVV10 single points on the same structures for 1099 steps of smaller fragments without spin. Its barriers differed from our DFT code's by a mean 0.004 eV (0.6% of their mean size), and by at most 0.03."], "outcome": "The top is a saddle that was converged on DFT's forces, with a negative curvature along its mode. DFT relaxations from its two sides gave the structures before and after it. Those could stop at 0.05 eV/Å, so either may be a shelf and no true minimum. The saddle's mode hardly changes the reacting O–H or O–H distance, so it's mainly another motion, such as a turn, a slide or an approach to the slab.", "top_above_the_reactants_eV": {"rev-vdW-DF2": 0.56, "r²SCAN+rVV10": 0.63, "optB88-vdW": 0.47, "RPBE": 0.6, "range": "0.16 eV, 28% of their mean size (0.16 eV without RPBE)"}, "reaction_energy_eV": {"rev-vdW-DF2": 0.05, "r²SCAN+rVV10": 0.05, "optB88-vdW": 0.02, "RPBE": 0.2, "range": "0.18 eV, of values near zero (0.03 eV without RPBE)", "signs": "too near zero to tell"}, "rates": {"about": "By transition-state theory, at kT/h over the highest in free energy of the top and the two sides, with no tunnelling, diffusion or count of equivalent paths. Where two fragments meet, a constant is per site, and is to be multiplied by both coverages. The adsorbate's atoms vibrate harmonically on a rigid slab, with imaginary modes and those under 50 cm⁻¹ raised to that, which understates the entropy of what is loosely bound.", "°C": [200, 300, 400], "forward": {"rev-vdW-DF2_zero_point_change_to_the_top_eV": 0.01, "rev-vdW-DF2_prefactor_over_the_top_at_300_°C_per_s": "9.0e+11", "log10_rate_constant_per_s": {"rev-vdW-DF2": [5.9, 6.9, 7.7], "r²SCAN+rVV10": [5.2, 6.4, 7.2], "optB88-vdW": [6.9, 7.8, 8.3], "RPBE": [5.6, 6.6, 7.4], "range": [1.7, 1.4, 1.1], "range_without_RPBE": [1.7, 1.4, 1.1]}}, "backward": {"rev-vdW-DF2_zero_point_change_to_the_top_eV": -0.01, "rev-vdW-DF2_prefactor_over_the_top_at_300_°C_per_s": "1.0e+13", "log10_rate_constant_per_s": {"rev-vdW-DF2": [7.6, 8.6, 9.2], "r²SCAN+rVV10": [6.9, 8.0, 8.7], "optB88-vdW": [8.3, 9.1, 9.7], "RPBE": [8.8, 9.5, 10.1], "range": [1.9, 1.5, 1.4], "range_without_RPBE": [1.4, 1.1, 1.0]}}}, "in_rev-vdW-DF2": {"apart": {"acac*": "C to 1 Ru (×3); H to 1 Ru; C to 2 Ru; O to 2 Ru (×2)", "H2O*": "O to 1 Ru", "Hacac*": "C to 1 Ru (×2); O to 1 Ru (×2); C to 2 Ru", "OH*": "O to 3 Ru"}, "along_the_path": {"before": {"eV_against_the_top_on_the_structures_mesh": -0.25, "parting_O15–H17_Å": 1.02, "forming_O14–H17_Å": 1.64, "bonded": "C to 1 Ru (×2); O to 1 Ru (×3); C to 2 Ru"}, "top": {"eV_against_the_top_on_the_structures_mesh": 0.0, "parting_O15–H17_Å": 1.52, "forming_O14–H17_Å": 1.03, "bonded": "C to 1 Ru (×2); O to 1 Ru (×3); C to 2 Ru"}, "after": {"eV_against_the_top_on_the_structures_mesh": -0.2, "parting_O15–H17_Å": 1.72, "forming_O14–H17_Å": 1.0, "bonded": "C to 1 Ru (×3); O to 1 Ru (×2); O to 2 Ru"}}, "at_the_top": {"bonds_to_the_slab_Å": {"C5–Ru(s)": [2.21], "O6–Ru(s)": [1.96], "C7–Ru(s)": [2.36, 2.5], "C9–Ru(s)": [2.12], "O14–Ru(s)": [2.21], "O15–Ru(s)": [2.01]}, "own_bonds_Å": {"C1–C5": 1.51, "C5–O6": 1.35, "C5–C7": 1.46, "C7–C9": 1.47, "C9–C10": 1.52, "C9–O14": 1.43}, "bader_charge_e": -1.11, "bader_charges_e": {"C1": 0.03, "C5": 0.52, "O6": -0.99, "C7": -0.16, "C9": 0.34, "C10": 0.02, "O14": -1.05, "O15": -1.1}, "work_function_eV": {"clean": 5.2, "with_it": 4.37}, "d_band_centre_of_the_bonded_atoms_when_clean_eV": -1.38, "largest_move_of_a_slab_atom_Å": 0.16, "wavenumbers_cm-1": "110i 88 105 119 160 165 186 224 241 250 262 285 294 327 371 411 443 459 519 573 622 724 746 819 891 930 976 993 1009 1046 1074 1136 1171 1222 1317 1336 1340 1394 1403 1416 1425 1456 2551 2858 2891 2901 2954 2966 2987 3023 3662", "structure_Å": "C1 0.00 0.00 2.80; H2 -0.41 0.99 2.52; H3 1.10 0.04 2.71; H4 -0.27 -0.20 3.85; C5 -0.59 -1.08 1.92; O6 -1.94 -1.13 1.96; C7 0.17 -2.32 1.75; H8 1.21 -2.21 2.12; C9 -0.29 -3.71 1.85; C10 0.54 -4.58 2.78; H11 1.61 -4.42 2.60; H12 0.32 -5.64 2.65; H13 0.33 -4.30 3.83; O14 -1.69 -3.90 2.07; O15 -1.93 -6.39 1.95; H16 -1.70 -7.23 2.39; H17 -1.80 -4.91 2.24; Ru(s) -0.05 -1.04 -0.22; Ru(s) -2.69 -1.03 0.15; Ru(s) -0.03 -3.79 -0.26; Ru(s) -2.68 -3.77 0.09; Ru(s) -2.70 -6.52 0.10"}}, "run_times": ["a search for a fragment's poses with the learned potential PET-MAD (70 atoms): 446 s on 16 vCPUs (AMD EPYC).", "a search for a step's saddles with the learned potential PET-MAD (73 atoms): 1,814 s on 16 vCPUs (AMD EPYC).", "rev-vdW-DF2 search for a saddle and its ends in our DFT code, with the learned potential PET-MAD choosing the steps, 2 runs (73 atoms): 870 to 988 s each on 16 vCPUs (AMD EPYC, Intel Xeon).", "rev-vdW-DF2 relaxation of a slab in our DFT code (56 atoms): 27 s on 16 vCPUs (AMD EPYC).", "rev-vdW-DF2 single point on a slab in our DFT code, with a search for lower electronic states, 3 runs (56 to 73 atoms): 19 to 796 s each on 16 vCPUs (AMD EPYC, Intel Xeon).", "r²SCAN+rVV10 single point on a slab in our DFT code, with a search for lower electronic states, 2 runs (56 to 73 atoms): 107 to 152 s each on 16 vCPUs (AMD EPYC).", "optB88-vdW single point on a slab in our DFT code, with a search for lower electronic states, 2 runs (56 to 73 atoms): 41 to 68 s each on 16 vCPUs (AMD EPYC, Intel Xeon).", "RPBE single point on a slab in our DFT code, with a search for lower electronic states, 2 runs (56 to 73 atoms): 29 to 105 s each on 16 vCPUs (AMD EPYC).", "searches for saddles and their ends with a learned potential, and not DFT (73 atoms): 32 s on one shared H100.", "rev-vdW-DF2 force constants of an adsorbate by finite differences in our DFT code, 3 runs (73 atoms): 448 to 842 s each on 16 vCPUs (AMD EPYC, Intel Xeon)."]}